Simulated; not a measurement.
{"formula": "SmVO4", "space_group": "I4_1/amd", "property": "Seebeck coefficient against doping and temperature", "of": {"carriers": "holes"}, "method": {"name": "Boltzmann equation at a constant relaxation time, on HSE06's bands without spin–orbit coupling, as our own script fitted them to its levels and r²SCAN's", "program": "Our DFT code and BoltzTraP2 26.3.1", "known_error": "In our only tests with gaps over 1 eV in r²SCAN, on three oxides and TiCoSb, whose gaps reach 2.2 eV, it fell short of all 14 measured coefficients, typically by a third. Those tests were with spin–orbit coupling."}, "notes": ["BoltzTraP2 interpolated the bands from 113 k-points that symmetry leaves distinct, and misses further points near the edges by about 2 meV.", "Each mass is that of one parabolic band with as many holes and the same conductivity or Seebeck coefficient.", "The values without an axis are for grains of all orientations side by side.", "While one sign of carrier conducts, the coefficient depends on how the relaxation time changes with energy, and not on its length. The second set of values has scattering in proportion to the density of states, which in doped crystals missed measurements by more, nearly always falling short, and sometimes had the wrong sign.", "Doping only moves the Fermi level in the static crystal's bands, which is crude at 10²¹ per cm³. Phonon drag and polarons are left out, and whether the crystal can be so doped or so heated isn't calculated.", "The remaining notes are on the crystal's structure and ground state.", "Sm is calculated as trivalent, with its 4f electrons held in the core, so their moment and levels are left out. Its PAW file is pslibrary's, regenerated with an added f projector that was set by agreement with VASP.", "Sm's empty 4f level may really lie below the conduction band, and narrow the gap.", "The gap in r²SCAN is usually too narrow, unless a real 4f level lies inside it."], "caution": "Some of these results are doubtful; see the notes after them.", "values": {"net_doping_per_cm3": [1e+18, 1e+19, 1e+20, 1e+21], "seebeck_coefficient_microvolt_per_K": {"300 K": [748, 550, 354, 177], "600 K": [848, 650, 452, 258], "900 K": [885, 686, 488, 290]}, "seebeck_coefficient_with_scattering_by_density_of_states_microvolt_per_K": {"300 K": [684, 486, 290, 118], "600 K": [793, 594, 398, 213], "900 K": [851, 653, 455, 262]}, "seebeck_coefficient_by_axis_microvolt_per_K": {"a": {"300 K": [740, 542, 346, 170], "600 K": [838, 640, 442, 249], "900 K": [878, 679, 481, 284]}, "c": {"300 K": [782, 584, 387, 202], "600 K": [876, 678, 480, 283], "900 K": [903, 705, 506, 307]}}, "conductivity_over_relaxation_time_1e18_per_ohm_m_s": {"300 K": [0.0069, 0.069, 0.7, 7.2], "600 K": [0.0074, 0.074, 0.74, 7.4], "900 K": [0.0073, 0.073, 0.73, 7.3]}, "conductivity_over_relaxation_time_by_axis_1e18_per_ohm_m_s": {"a": {"300 K": [0.0084, 0.084, 0.84, 8.4], "600 K": [0.0082, 0.082, 0.82, 8.2], "900 K": [0.0078, 0.078, 0.78, 7.7]}, "c": {"300 K": [0.0041, 0.041, 0.42, 4.8], "600 K": [0.0056, 0.056, 0.57, 6.0], "900 K": [0.0062, 0.062, 0.62, 6.4]}}, "fermi_level_below_the_valence_band_top_eV": {"300 K": [-0.16, -0.1, -0.04, 0.04], "600 K": [-0.37, -0.25, -0.13, 0.0], "900 K": [-0.61, -0.43, -0.25, -0.06]}, "conductivity_mass_in_electron_masses": {"300 K": [4.1, 4.1, 4.0, 3.9], "600 K": [3.8, 3.8, 3.8, 3.8], "900 K": [3.9, 3.9, 3.9, 3.9]}, "seebeck_mass_in_electron_masses": {"300 K": [7.2, 7.2, 7.3, 7.9], "600 K": [7.8, 7.8, 7.8, 7.8], "900 K": [6.9, 6.9, 6.9, 6.8]}, "highest_power_factor_over_relaxation_time_1e10_W_per_m_K2_s": {"300 K": 23, "600 K": 50, "900 K": 61}, "doping_at_that_power_factor_per_cm3": {"300 K": 1e+21, "600 K": 1e+21, "900 K": 1e+21}, "seebeck_coefficient_at_that_power_factor_microvolt_per_K": {"300 K": 177, "600 K": 258, "900 K": 290}, "gap_of_these_bands_eV": 4.51}, "structure": {"origin_choice": 2, "cell": {"a": 7.271, "c": 6.369}, "sites": [["Sm", "4a", 0, 0.75, 0.125], ["V", "4b", 0, 0.25, 0.375], ["O", "16h", 0, 0.069, 0.204]], "relaxed_in": "r²SCAN", "starting_structure": "a measured one from the Crystallography Open Database"}, "ground_state": {"method": "r²SCAN", "program": "our DFT code", "energy_above_hull_meV_per_atom": 0, "magnetic_order_without_4f_moments": "none"}, "notes_on_the_results": {"notes": ["The bands are r²SCAN's, corrected by a fit to HSE06's own levels at 54 k-points. Near the edges the fit misses a point that is left out of it by about 2 meV, on average.", "The bands have a gap of 4.51 eV, against a gap of 3.36 eV in r²SCAN. The 4f electrons of Sm are held in the core. That leaves out their moments, which would scatter the carriers, and their levels, which may lie in the gap and trap them.", "Within 0.3 eV of their top, the valence bands have maxima at Γ (one valley) and at a point near k = (0, 0, 0.43) (2 valleys, shared by 2 bands, 0.10 eV lower). Here k is in the reciprocal axes of the conventional cell. Valleys with a barrier of under 15 meV between them count as one.", "These bands leave out spin–orbit coupling, which our DFT code can't give with the PAW files that we made to hold 4f in the core. It would change the coefficient wherever it splits or moves a band's edge. In VASP's r²SCAN, the bands have a gap of 3.36 eV with it, and a gap of 3.36 eV without.", "The highest power factor is sought among the dopings of 10¹⁷ to 10²¹ per cm³ that give the coefficient the carriers' own sign, and leave the Fermi level within 0.5 eV of the gap. At 300, 600 and 900 K it is still rising at one of those limits."]}, "run_times": {"this_property": ["Our DFT code, r²SCAN single point with band energies, 5 runs (12 atoms, 4×4×4 k-mesh): from 5 s (bands at 6 k-points) to 15 s (bands at 102 k-points) on 4 vCPUs (AMD EPYC), summing to 39 s.", "Gaussian-process model of a hybrid's correction to the bands, 3 runs: 1 to 2 s each on 4 vCPUs (Intel Xeon), summing to 4 s.", "Our DFT code, HSE06 single point with band energies, 2 runs (12 atoms, 3×3×3 k-mesh, light settings): 1.7 min (bands at 20 k-points) and 2.2 min (bands at 28 k-points) on 16 vCPUs (AMD EPYC).", "BoltzTraP2, band interpolation and Boltzmann transport (12 atoms, 12 bands, 113 irreducible k-points): 7 s on 4 vCPUs (Intel Xeon).", "BoltzTraP2, band interpolation and search for valleys (12 atoms, 12 bands, 113 irreducible k-points): 2 s on 4 vCPUs (Intel Xeon).", "Together these used 67 vCPU-minutes."]}}